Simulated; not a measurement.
{"property": "capture of carriers at a defect's level", "host": "crystalline InGaZnO₄, with Ga and Zn ordered in rows", "formula": "InGaZnO4", "space_group": "P2/m", "defect": "Al on a site of Zn next to a vacancy of Ga", "symbol": "Al_Zn–v_Ga", "level": "(-1/-2)", "series": ["Capture at the levels of Al_Zn–v_Ga in crystalline InGaZnO₄, with Ga and Zn ordered in rows", "Capture at the (-1/-2) level of Al_Zn in crystalline InGaZnO₄, with Ga and Zn ordered in rows, alone and with a neighbouring defect", "Capture at the (-1/-2) level of v_Ga in crystalline InGaZnO₄, with Ga and Zn ordered in rows, alone and with a neighbouring defect"], "method": "Every value is calculated by DFT, and not measured, in our plane-wave PAW DFT code. Each is under its method's name: the screened hybrid HSE06; DD-r²SCAN, which is r²SCAN with a share of 1/ε∞ = 0.247 of unscreened exact exchange; the middle-range hybrid HISS; or plain r²SCAN, whose gap is too narrow. The cell has 168 sites, on r²SCAN's lattice, with one mean-value k-point and smooth cutoffs centred on 510 eV (HSE06 and HISS) and 540 eV (DD-r²SCAN and r²SCAN). Each charge's start came from a search of many sites, shapes and spins in r²SCAN and HSE06, on an earlier build. HSE06 relaxed those starts. To find two states that a downhill path joins, one charge's structure is then given the other charge and relaxed. Each method relaxed both states at those spins, and followed each along the line through the minima, with closed shells kept unpolarised. Lower electronic states were searched for at both minima's structures, and not at the other points. The points take a looser SCF tolerance than the default, which moved a test's energy by under 0.2 meV. Where the carrier leaves its orbital on the defect, the difference of the two curves is extended as a straight line. Levels have Kumagai and Oba's correction (Phys. Rev. B 89, 195205), and count from that method's own band edges. The ions beyond the cell are added, as a second vibration that a point charge displaces, to the relaxation energies, Huang–Rhys factors, light, barriers and cross-sections. Cross-sections follow Alkauskas, Yan and Van de Walle (Phys. Rev. B 90, 075202), on each method's anharmonic curves. All take HSE06's electron–phonon coupling with the bands within 26 meV of the edge, uncorrected for the cell's charge, and a point charge's Sommerfeld factor at HSE06's harmonic mean mass. That analysis is by our own code. There is no spin–orbit coupling, dispersion term, vibrational entropy or narrowing of the gap by vibrations.", "lab_check": {"result": "This kind missed most of the marks that were set before it was compared with measurements. Only its levels passed. The figures are HSE06's, mostly for Si, Ge and GaN, and no gate oxide or silicon nitride was checked.", "levels": "Passed in HSE06 and DD-r²SCAN, and missed in the other two. 55 of 57 were found, and missed by 0.13 eV on average (10% of the gap), and by up to 0.67. DD-r²SCAN's missed by 0.13, HISS's by 0.18 and r²SCAN's by 0.28. Differences within a host missed by 0.14 eV, which is 90% of their mean size, though those over 0.2 eV had the right sign in 93% of pairs. The only three in oxides (Ga₂O₃ and ZnO) were all about 0.4 eV too shallow (34 to 71% of their depth). HSE06's gaps of GaN and AlN are 8% too narrow, and the other hybrids' 5 to 16% too wide. Oxides' gaps may be further off.", "relaxation_energies": "Missed. 20 were too large by 0.17 eV on average (53% of the measured mean), as an offset and not a factor, and the other hybrids' were larger still. In GaN about 0.07 eV of that comes from how the measured ones are defined. Changes within a host were good to 28%, and those over 0.1 eV had the right sign in 96% of pairs. Ten phonon energies were 37% too low, largely as they leave out the ions beyond the cell.", "light": "Missed. All 16 energies were too low, by 0.45 eV on average (17%; DD-r²SCAN's missed by 12% and HISS's by 11%) and by up to 1.3 in ZnO, though changes over 0.2 eV within a host all had the right sign. Ten widths in GaN were within 11% on average, but their order was unreliable.", "cross_sections": "Missed badly. 30 of 44 got a value. The 16 that release under three times their relaxation energy were off by a median factor of 10, and by up to 10⁵. The other 14 were off by a median factor of about 6,000, and by up to 10¹⁰ or more, nearly all too low, as were all 7 at attractive centres.", "barriers": "Missed. The cross-sections' own had a value for only 11, which missed by 0.02 eV on average, or as much as their size. Of the 16 classical barriers on the curves, 8 were under 0.1 eV, and the rest were 0.12 to 2.3 eV. So a high barrier or a small cross-section here doesn't show that the real capture is slow."}, "known_error": "A random sample, of 69 levels of 25 defects, was repeated in HSE06 in a cell about twice as large, at one k-point. In gaps over 2 eV the levels moved by 0.3% of the gap on average, the relaxation energies by 1.5% of their mean and the barriers by 5% of theirs. In narrower gaps those were 1.3%, 7% and 27%, the last mostly in a few cases. Cross-sections typically moved under twofold, but at worst by over 10⁵ (in Ge). By the later, fuller set of those repeats, about one in nine distances between the minima, and one in seven Huang–Rhys factors, moved by 10% or more. Searching 26 crossings in all coordinates changed their barriers by about 20% of their mean, and lowered 5 by over 0.1 eV. In a small cell, VASP's HSE06 repeated 172 sums of the two relaxation energies to 0.3% of their mean in the wider gaps, and to 0.5% in the narrower. In one more it ended in another electronic state, and was 55% higher. A barrier that rests on an extended curve is rough. Searching 61 defects again, with three times the random moves, found a lower state at 7 of their 183 stable charges (4%).", "definitions": "Q is the mass-weighted distance along the straight line from the higher charge's minimum (x = 0) to the lower's (x = 1). A charge's relaxation energy is its energy at the other's structure above its own minimum. Its phonon energy is from the cell's curvature along Q about that minimum, and its Huang–Rhys factor counts the phonons in its relaxation. A barrier on the curves is the least classical energy at which the two states meet, with the carrier at its band's edge. Tunnelling or a crossing off the line can make a real activation energy far lower, and a repulsive centre's field adds to it. Marcus's is (released − λ)²/4λ, for the mean relaxation energy λ, where the two are within twofold. A capture is inverted if it releases more than the final charge's relaxation energy. Light's energies are vertical ones, between the level and that band's edge. They're given where they lie in the gap and both charges keep the carrier on the defect, and don't show that it glows. A width is at half height, for a Gaussian. It takes one vibration along the line for all those in the cell, and so is narrower than they would give wherever soft and stiff ones both take part. A cross-section is for direct capture by many phonons alone, into one final structure, and is the coefficient over √(3kT/m), with the density-of-states mass. It leaves out capture through excited or hydrogen-like states, other vibrations, Auger capture and light, so a real one can be far larger. The carrier is taken to be in its band, though many oxides trap holes by themselves. A host's atom between the sites, with an empty site beside it, has sometimes just swung aside by about 1 Å, with its bonds whole. A small v is a vacancy.", "notes_with_values_in_HSE06_unless_they_name_another_method": ["Some of these results are doubtful; see the notes after them."], "band_gap_eV": {"HSE06": 3.02, "DD-r²SCAN": 4.08, "HISS": 4.04, "r²SCAN": 1.79}, "level_above_valence_band_eV": {"HSE06": 1.41, "DD-r²SCAN": 2.09, "HISS": 1.99, "r²SCAN": 0.67}, "distance_between_the_minima_u½Å": {"HSE06": 3.14, "DD-r²SCAN": 3.28, "HISS": 3.43, "r²SCAN": 1.17}, "longest_move_of_an_atom_Å": {"HSE06": 0.19, "DD-r²SCAN": 0.2, "HISS": 0.21, "r²SCAN": 0.06}, "part_of_each_relaxation_energy_from_ions_beyond_the_cell_eV": 0.26, "states": [{"charge": -1, "net_spin_μB": 1, "structure_in_HSE06": "One Al lies on a 5-fold site of Zn, with 5 O at 1.79 to 1.96 Å. A 5-fold site of Ga is empty, 3.13 Å from the Al.", "relaxation_energy_eV": {"HSE06": 0.87, "DD-r²SCAN": 1.17, "HISS": 1.28, "r²SCAN": 0.42}, "phonon_energy_meV": {"HSE06": 25, "DD-r²SCAN": 25, "HISS": 25, "r²SCAN": 32}, "Huang_Rhys_factor": {"HSE06": 28.0, "DD-r²SCAN": 40.0, "HISS": 44.0, "r²SCAN": 8.6}}, {"charge": -2, "net_spin_μB": 0, "structure_in_HSE06": "One Al lies on a 5-fold site of Zn, with 5 O at 1.79 to 1.95 Å. A 5-fold site of Ga is empty, 3.13 Å from the Al.", "relaxation_energy_eV": {"HSE06": 1.27, "DD-r²SCAN": 1.38, "HISS": 1.48, "r²SCAN": 0.46}, "phonon_energy_meV": {"HSE06": 33, "DD-r²SCAN": 34, "HISS": 34, "r²SCAN": 34}, "Huang_Rhys_factor": {"HSE06": 35.0, "DD-r²SCAN": 37.0, "HISS": 40.0, "r²SCAN": 9.3}}], "electron_capture": {"reaction": "Al_Zn–v_Ga(-1) + e⁻ → Al_Zn–v_Ga(-2)", "centre": "repulsive", "energy_released_eV": {"HSE06": 1.61, "DD-r²SCAN": 1.99, "HISS": 2.05, "r²SCAN": 1.12}, "barrier_on_the_curves_eV": {"HSE06": 0.02, "DD-r²SCAN": 0.06, "HISS": 0.05}, "Marcus's_barrier_eV": {"HSE06": 0.07, "DD-r²SCAN": 0.1, "HISS": 0.08, "r²SCAN": 0.27}, "emitted_light_eV": {"HSE06": 0.34, "DD-r²SCAN": 0.61, "HISS": 0.57, "r²SCAN": 0.66}, "its_width_at_0_K_eV": {"r²SCAN": 0.38}, "absorbed_light_that_frees_the_carrier_eV": {"HSE06": 2.48, "DD-r²SCAN": 3.16, "HISS": 3.33, "r²SCAN": 1.53}, "doubts_on_the_cross_section": "In HSE06 the curves cross close to the minimum at which the coupling was taken, where a coupling that is linear in the move vanishes, so the cross-section may be off tenfold or more, mostly by being too small.", "direct_multiphonon_cross_section_at_300_K_cm²": {"HSE06": 9.1e-18, "DD-r²SCAN": 5.7e-18, "HISS": 6.5e-18, "r²SCAN": 2.9e-19}, "its_range_among_the_hybrids_in_decades": 0.2, "in_HSE06": {"coupling_eV_per_u½Å": 0.04, "coupling_taken_at": "Al_Zn–v_Ga(-1)", "Sommerfeld_factor_at_300_K": 0.041, "coefficient_at_300_K_cm³_per_s": 2.1e-10, "cross_section_cm²": {"150 K": 2.6e-18, "450 K": 1.5e-17}, "its_activation_energy_near_300_K_eV": 0.04}}, "hole_capture": {"reaction": "Al_Zn–v_Ga(-2) + h⁺ → Al_Zn–v_Ga(-1)", "centre": "attractive", "energy_released_eV": {"HSE06": 1.41, "DD-r²SCAN": 2.09, "HISS": 1.99, "r²SCAN": 0.67}, "barrier_rests_on_an_extended_curve_in": "HSE06, DD-r²SCAN, HISS and r²SCAN", "barrier_on_the_curves_eV": {"HSE06": 0.06, "r²SCAN": 0.04}, "Marcus's_barrier_eV": {"HSE06": 0.03, "DD-r²SCAN": 0.13, "HISS": 0.07, "r²SCAN": 0.03}, "emitted_light_eV": {"HSE06": 0.54, "DD-r²SCAN": 0.92, "HISS": 0.71, "r²SCAN": 0.26}, "its_width_at_0_K_eV": {"DD-r²SCAN": 0.46, "HISS": 0.49}, "absorbed_light_that_frees_the_carrier_eV": {"HSE06": 2.68, "DD-r²SCAN": 3.47, "HISS": 3.47, "r²SCAN": 1.13}, "direct_multiphonon_cross_section_at_300_K_cm²": {"HSE06": 1.2e-14, "DD-r²SCAN": 8.8e-17, "HISS": 1.9e-15, "r²SCAN": 4.1e-15}, "its_range_among_the_hybrids_in_decades": 2.1, "in_HSE06": {"coupling_eV_per_u½Å": 0.006, "coupling_taken_at": "Al_Zn–v_Ga(-1)", "Sommerfeld_factor_at_300_K": 35.0, "coefficient_at_300_K_cm³_per_s": 9.4e-08, "cross_section_cm²": {"150 K": 1.6e-14, "450 K": 1e-14}, "its_activation_energy_near_300_K_eV": -0.01}}, "agreement_between_methods": {"the_level_lies": {"in the gap's lower half": "HSE06, HISS and r²SCAN", "in the gap's upper half": "DD-r²SCAN"}, "the_lower_barrier_on_the_curves_is": {"neither, within 0.05 eV or both too high": "HSE06", "the electron's": "DD-r²SCAN and HISS", "the hole's": "r²SCAN"}, "the_electron's_capture_is": {"inverted": "HSE06, DD-r²SCAN, HISS and r²SCAN"}, "the_hole's_capture_is": {"inverted": "HSE06, DD-r²SCAN, HISS and r²SCAN"}, "range_of_λ_among_the_hybrids_as_percent_of_its_mean": 25}, "atoms_in_HSE06": {"orbital_that_takes_the_carrier": "By Löwdin's projections at x = 0.5 and one k-point, which can make like atoms differ, it has 74% on O6 (mostly p) and 5% on O10 (mostly p), and 2% on the half of the atoms that is furthest from the defect.", "bonds_and_near_distances_that_change_most_Å_from_-1_to_-2": ["Ga1–O6 2.153 → 1.874", "O6–O7 3.231 → 3.368", "Ga1–O11 1.923 → 2.039", "O6–Zn2 1.974 → 1.879", "Zn1–O6 1.974 → 1.881", "O1–O7 4.596 → 4.673", "O6–O8 3.578 → 3.643", "In1–O13 2.244 → 2.302", "Ga2–O10 1.909 → 1.852"], "shortest_distances_between_a_vacancy's_neighbours_Å": ["O–O 2.80 → 2.83 (2.72 in the perfect crystal)", "O–O 2.92 → 2.93 (2.61 in the perfect crystal)", "O–O 3.10 → 3.15 (2.72 in the perfect crystal)", "O–O 3.23 → 3.37 (2.91 in the perfect crystal)", "O–O 3.30 → 3.32 (2.85 in the perfect crystal)", "O–O 3.51 → 3.53 (2.85 in the perfect crystal)"], "columns": "atom | place at x = 0, in Å from the defect's middle | move to x = 1, in Å | moments at x = 0 and 1, in μB | Bader charges likewise", "nearest_atoms": ["Al1 | 0.00 -0.98 -1.22 | 0.01 0.00 0.00 | 0.00 0.00 | 2.58 2.58", "O1 | 0.06 0.81 -1.24 | 0.00 0.00 -0.06 | 0.00 0.00 | -1.47 -1.48", "O2 | 1.63 -1.81 -1.31 | 0.00 -0.01 0.00 | 0.00 0.00 | -1.48 -1.48", "O3 | 0.06 -1.26 0.63 | 0.00 -0.01 -0.01 | 0.00 0.00 | -1.42 -1.42", "O4 | -1.67 -1.86 -1.20 | -0.01 -0.01 0.00 | 0.00 0.00 | -1.46 -1.46", "O5 | -0.08 -1.01 -3.18 | 0.00 -0.03 0.00 | 0.00 0.00 | -1.41 -1.41", "O6 | 1.74 1.99 0.83 | 0.04 0.02 -0.10 | 0.83 0.00 | -0.76 -1.30", "O7 | 0.00 0.96 3.35 | -0.03 -0.01 0.01 | 0.02 0.00 | -1.27 -1.27", "O8 | -1.83 2.08 0.85 | -0.02 0.01 -0.01 | 0.00 0.00 | -1.30 -1.31", "Ga1 | 1.57 1.86 -1.31 | 0.04 0.02 0.18 | 0.01 0.00 | 2.00 2.00", "Zn1 | 1.59 3.88 1.35 | 0.01 -0.10 -0.04 | 0.02 0.00 | 1.36 1.34", "Zn2 | 3.31 0.90 1.33 | -0.07 0.06 -0.03 | 0.02 0.00 | 1.36 1.34", "In1 | -0.05 0.95 -4.18 | 0.03 0.01 0.11 | 0.00 0.00 | 1.98 1.98", "O9 | 3.22 0.94 -1.04 | 0.06 -0.06 -0.11 | 0.03 0.00 | -1.33 -1.35", "O10 | 1.56 3.75 -1.04 | -0.02 0.09 -0.10 | 0.04 0.00 | -1.32 -1.35", "O11 | 1.68 1.95 -3.23 | 0.02 0.01 0.07 | 0.00 0.00 | -1.33 -1.32", "O12 | -1.61 3.90 -1.09 | 0.00 0.01 0.01 | 0.00 0.00 | -1.35 -1.35", "Ga2 | -0.03 4.79 -1.26 | -0.01 0.03 -0.01 | 0.00 0.00 | 1.99 1.98", "O13 | -1.69 -0.01 -5.38 | 0.01 0.01 0.02 | 0.00 0.00 | -1.34 -1.34"]}, "curves_in_HSE06": {"columns": "x | Q in u½Å | the cell's energy in eV above its own minimum, of Al_Zn–v_Ga(-1) | of Al_Zn–v_Ga(-2). Brackets mark a point that the curve leaves out, as one charge's electrons are changing their state there or before it, and a dash one that wasn't obtained.", "points": ["-1.95 | -6.13 | 2.613 | (6.267)", "-1.43 | -4.50 | 1.403 | 4.632", "-0.93 | -2.92 | 0.593 | 3.176", "-0.44 | -1.37 | 0.134 | 1.922", "0.00 | 0.00 | 0.000 | 1.010", "0.25 | 0.79 | 0.045 | 0.598", "0.50 | 1.57 | 0.183 | 0.281", "0.75 | 2.36 | 0.408 | 0.074", "1.00 | 3.14 | (0.605) | 0.000", "1.35 | 4.24 | (0.847) | 0.168", "1.65 | 5.17 | (1.341) | 0.633", "1.93 | 6.07 | (2.170) | 1.439", "2.20 | 6.93 | – | 2.648"]}, "host_crystal": {"primitive_cell_Å": ["6.6346 0.0248 0.0275", "-1.6479 2.8543 0.0000", "1.6985 0.9806 8.6074"], "supercell_matrix": [[-2, -3, 1], [0, 3, -1], [-1, -3, -1]], "nearest_image_Å": 13.2, "means_over_directions_in_r²SCAN": {"optical_permittivity": 4.05, "static_permittivity": 11.9, "mean_longitudinal_optical_phonon_meV": 70}, "masses_of_one_band_and_valley_in_HSE06": {"electron": {"density_of_states": 0.25, "harmonic_mean": 0.25}, "hole": {"density_of_states": 2.1, "harmonic_mean": 1.7}}}, "notes_on_the_results": {"notes_with_values_in_HSE06_unless_they_name_another_method": ["Al_Zn–v_Ga(-1) is never the lowest charge (a negative U), by at least 0.03 eV: +1 and -2 are equal at 1.44 eV from the valence band's edge.", "The search for starts, in HSE06 or r²SCAN, met a state a little under its own lowest Al_Zn–v_Ga(-1), at this charge or another, in which the host had rearranged further or another defect had formed. That state wasn't taken as a start.", "The search for starts, in HSE06 or r²SCAN, met a state a little under its own lowest Al_Zn–v_Ga(-2), at this charge or another, in which the host had rearranged further or another defect had formed. That state wasn't taken as a start.", "When the lowest Al_Zn–v_Ga(-2) was given a hole, it relaxed to a state 0.09 eV above the lowest Al_Zn–v_Ga(-1).", "In HSE06 the carrier changes its orbital on the defect between the minima. The curves keep to one orbital, so barriers beyond that change are less sure."]}, "run_times": ["HSE06 relaxation and search for lower electronic states in our DFT code, 4 runs (167 atoms): 22 to 72 s each on one H100.", "HSE06 in our DFT code: both charges' relaxations, the points of both curves, and the searches for lower electronic states (167 atoms): 267 s on one H100.", "HSE06 relaxation of the perfect supercell, and band edges in the primitive cell, in our DFT code (168 atoms): 20 s on one H200.", "HSE06 electron–phonon couplings with the band edges in our DFT code (167 atoms): 180 s on one H100.", "DD-r²SCAN in our DFT code: both charges' relaxations, the points of both curves, and the searches for lower electronic states (167 atoms): 317 s on one H100.", "DD-r²SCAN relaxation of the perfect supercell, and band edges in the primitive cell, in our DFT code (168 atoms): 27 s on one H200.", "HISS in our DFT code: both charges' relaxations, the points of both curves, and the searches for lower electronic states (167 atoms): 310 s on one H100.", "HISS relaxation of the perfect supercell, and band edges in the primitive cell, in our DFT code (168 atoms): 41 s on one H200.", "r²SCAN in our DFT code: both charges' relaxations, the points of both curves, and the searches for lower electronic states (167 atoms): 1,359 s on 32 vCPUs (AMD EPYC 9755).", "r²SCAN relaxation of the perfect supercell, and band edges in the primitive cell, in our DFT code (168 atoms): 18 s on 32 vCPUs (AMD EPYC)."]}